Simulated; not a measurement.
{"formula": "KNaSO4", "space_group": "P3m1", "property": "electronic permittivity and Born charges", "method": {"name": "HSE06 perturbation theory, with the ions held, on the structure from r²SCAN", "program": "dft", "known_error": "In our tests of HSE06 on 19 crystals without moments, the electronic permittivity was typically 2% from the measured one, and at worst 35% too low."}, "notes": ["The indices and the reflectance, at normal incidence, hold well below the gap and above the vibrations, and the polarisability is by Clausius and Mossotti's relation. A single permittivity is a mean over directions, and the single index and the reflectance follow from the mean electronic permittivity. The principal indices are listed lowest first, and the birefringence is their spread.", "Tensors have x along a and y in the plane of a and b, and a Born tensor is that of the atom at its site's listed position, with a row for each direction of the field. An element's sites are numbered in the structure's order.", "The remaining notes are on the crystal's structure and ground state.", "The gap in r²SCAN is typically 20 to 30% too narrow, by our tests."], "caution": "Some of these results are doubtful; see the notes after them.", "structure": {"cell": {"a": 5.581, "c": 7.16}, "sites": [["K", "1a", 0, 0, 0], ["K", "1b", "1/3", "2/3", 0.3328], ["Na", "1a", 0, 0, 0.4988], ["Na", "1c", "2/3", "1/3", 0.7011], ["S", "1b", "1/3", "2/3", 0.7718], ["S", "1c", "2/3", "1/3", 0.2258], ["O", "1b", "1/3", "2/3", 0.9756], ["O", "1c", "2/3", "1/3", 0.0205], ["O", "3d", 0.1891, 0.8109, 0.6981], ["O", "3d", 0.8107, 0.1893, 0.2984]], "relaxed_in": "r²SCAN", "starting_structure": "a calculated one from the Materials Project"}, "values": {"electronic_permittivity": 2.22, "refractive_index": 1.49, "principal_refractive_indices": [1.488, 1.488, 1.494], "birefringence": 0.007, "reflectance_below_the_gap": 0.039, "electronic_polarisability_Å3_per_formula_unit": 6.66, "electronic_permittivity_tensor": [[2.21, 0, 0], [0, 2.21, 0], [0, 0, 2.23]], "born_charges_e": [{"site": "K1", "mean": 1.19, "tensor": [[1.25, 0, 0], [0, 1.25, 0], [0, 0, 1.08]]}, {"site": "K2", "mean": 1.18, "tensor": [[1.14, 0, 0], [0, 1.14, 0], [0, 0, 1.28]]}, {"site": "Na1", "mean": 1.23, "tensor": [[1.23, 0, 0], [0, 1.23, 0], [0, 0, 1.22]]}, {"site": "Na2", "mean": 1.17, "tensor": [[1.13, 0, 0], [0, 1.13, 0], [0, 0, 1.24]]}, {"site": "S1", "mean": 3.26, "tensor": [[3.2, 0, 0], [0, 3.2, 0], [0, 0, 3.39]]}, {"site": "S2", "mean": 3.25, "tensor": [[3.29, 0, 0], [0, 3.29, 0], [0, 0, 3.19]]}, {"site": "O1", "mean": -1.34, "tensor": [[-0.93, 0, 0], [0, -0.93, 0], [0, 0, -2.14]]}, {"site": "O2", "mean": -1.34, "tensor": [[-0.96, 0, 0], [0, -0.96, 0], [0, 0, -2.1]]}, {"site": "O3", "mean": -1.44, "tensor": [[-1.79, 0.45, -0.32], [0.45, -1.28, 0.18], [-0.31, 0.18, -1.24]]}, {"site": "O4", "mean": -1.43, "tensor": [[-1.81, 0.41, -0.34], [0.41, -1.34, 0.2], [-0.31, 0.18, -1.14]]}]}, "measured": ["The measured refractive index is 1.494, for light polarised along c, on a powder (Swanson et al., NBS Monograph 25, Section 6, 1968).", "The measured refractive index is 1.49, for light polarised in the basal plane, on a powder (Swanson et al., NBS Monograph 25, Section 6, 1968).", "An index that is measured with visible or near-infrared light lies above its long-wavelength limit, and the more so the nearer the light is to the gap."], "ground_state": {"method": "r²SCAN", "program": "dft", "energy_above_hull_meV_per_atom": 14, "magnetic_order": "none"}, "notes_on_the_results": {"notes": ["The structure's stability wasn't tested in HSE06. In r²SCAN a vibration at Γ is imaginary, at 110i cm⁻¹."]}, "run_times": {"this_property": ["HSE06 single point (14 atoms, 18 k-points): 15 s on 16 vCPUs (AMD EPYC).", "HSE06 DFPT permittivity and Born charges with their ground state (14 atoms, 18 k-points, further k-points of its own for the field's response): 43 s on 16 vCPUs (Intel Xeon).", "Together these used 15 vCPU-minutes."]}}